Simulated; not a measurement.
{"formula": "CaSnGe2O6", "space_group": "C2/c", "property": "electric field gradients and quadrupole couplings", "method": {"name": "r²SCAN", "program": "dft", "known_error": "In our tests on 74 crystals, 83 quadrupole couplings of various elements lay typically 10% from the measured ones, and within 25% four times in five, though small ones can be far off."}, "notes": ["The gradients are for atoms at rest. Vzz is the tensor's principal value of largest size. A coupling is the size of eQVzz/h, for the isotope's tabulated quadrupole moment Q (Stone, IAEA, INDC(NDS)-0833, 2021). A site's number counts its element's sites in the structure's order.", "Spin–orbit coupling is left out, which can move the gradients at and beside Sn. In our tests it moved some heavy elements' by next to nothing, and Bi's in Bi₂Se₃ by over half.", "The remaining notes are on the crystal's structure and ground state.", "The gap in r²SCAN is typically 20 to 30% too narrow, by our tests."], "caution": "Some of these results are doubtful; see the notes after them.", "structure": {"cell": {"a": 10.773, "b": 9.834, "c": 5.552, "beta": 103.75}, "sites": [["Ca", "4e", 0, 0.167, 0.25], ["Sn", "4e", 0, 0.6148, 0.25], ["Ge", "8f", 0.2143, 0.1056, 0.77], ["O", "8f", 0.1051, 0.2292, 0.6371], ["O", "8f", 0.134, 0.3319, 0.1375], ["O", "8f", 0.1627, -0.0155, 0.5122]], "relaxed_in": "r²SCAN", "starting_structure": "a calculated one from the Alexandria database"}, "values": {"sites": {"Ca": {"Vzz_1e21_V_per_m2": -4.93, "asymmetry": 0.01, "isotope": "43Ca", "quadrupole_coupling_size_MHz": 4.87, "highest_NQR_line_MHz": 1.04}, "Sn": {"Vzz_1e21_V_per_m2": -25.2, "asymmetry": 0.14}, "Ge": {"Vzz_1e21_V_per_m2": -11.2, "asymmetry": 0.92, "isotope": "73Ge", "quadrupole_coupling_size_MHz": 53.2, "highest_NQR_line_MHz": 8.22}, "O1": {"Vzz_1e21_V_per_m2": 11.0, "asymmetry": 0.19, "Vzz_axis": "towards a neighbouring Ge", "isotope": "17O", "quadrupole_coupling_size_MHz": 6.81, "highest_NQR_line_MHz": 2.03}, "O2": {"Vzz_1e21_V_per_m2": 11.3, "asymmetry": 0.19, "Vzz_axis": "towards a neighbouring Ge", "isotope": "17O", "quadrupole_coupling_size_MHz": 7.0, "highest_NQR_line_MHz": 2.08}, "O3": {"Vzz_1e21_V_per_m2": 11.8, "asymmetry": 0.47, "Vzz_axis": "at 20° to its shortest bond (to Ge)", "isotope": "17O", "quadrupole_coupling_size_MHz": 7.3, "highest_NQR_line_MHz": 2.11}}}, "ground_state": {"method": "r²SCAN", "program": "dft", "energy_above_hull_meV_per_atom": 105, "magnetic_order": "none"}, "notes_on_the_results": {"notes": ["By Löwdin's projections, O1's p orbital along the axis of Vzz holds 1.51 electrons, and the two across it 1.79 each on average; O2's p orbital along the axis of Vzz holds 1.51 electrons, and the two across it 1.77 each on average; O3's p orbital along the axis of Vzz holds 1.50 electrons, and the two across it 1.79 each on average. These counts move charge from anions to cations, so they compare only between sites with like neighbours, and to about 0.03 electron. In our tests such counts followed large changes of a gradient, but not always those of about 10%.", "Where the asymmetry is near 1, Vzz's sign and axis say little."]}, "run_times": {"this_property": ["r²SCAN single point with electric field gradients (20 atoms, 144 k-points): 9 s on 16 vCPUs (AMD EPYC).", "r²SCAN single point (20 atoms, 144 k-points): 15 s on 16 vCPUs (AMD EPYC).", "Together these used 6.4 vCPU-minutes."]}}